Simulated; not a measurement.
{"subject": "2H-MoS₂ with Br on 2.08% of the S sites (7.7×10²⁰ cm⁻³)", "series": ["Dopants on 2.08% of the S sites of 2H-MoS₂ (7.7×10²⁰ cm⁻³)", "Br on S in 2H-MoS₂"], "host": {"name": "2H-MoS₂", "space_group": "P6_3/mmc", "conventional_vectors_ang": {"a": [3.173, 0.0, 0.0], "b": [-1.587, 2.748, 0.0], "c": [0.0, 0.0, 12.436]}, "about": "Its lattice was relaxed beforehand in our DFT code, with r²SCAN+rVV10. It's the bulk layered crystal, and not a monolayer. Where the cell has several layers, only one holds a dopant.", "conduction_edge_at": "0.53 of the way from Γ to K", "valence_edge_at": "Γ"}, "cell": {"about": "One neutral dopant in a periodic cell with the undoped lattice, so the dopants form an ordered array, all of them substitutional, with no pairs, clusters or compensating defects. It doesn't show whether so much can be dissolved, or how much of it would be active in a real sample. In particular, one neutral dopant can't form a negative DX centre by taking another's electron.", "formula": "Mo24S47Br", "nearest_dopants_apart_ang": 11.0, "vectors_ang": [[0.0, 10.992, 0.0], [-9.52, 5.496, 0.0], [0.0, 0.0, 12.436]]}, "structure": {"method": "r²SCAN+rVV10 in VASP 6.6.1 (our patched build), on a k-mesh of 3×3×3, through Γ, with our own optimiser. PBEsol first relaxed 6 starts with no symmetry in a cell of 72 atoms: the dopant on its site, with its neighbours moved out or in, with a bond broken in either of two ways, and shaken. r²SCAN+rVV10 then relaxed the lowest few there, each with the symmetry that it nearly had, and the best once more with no symmetry and a bond stretched. A form with less symmetry is taken only if it's lower by about 0.03 eV. In r²SCAN+rVV10, a dopant whose valence differs from the replaced atom's began with a moment, and unless one is given lost it, or was lower without it. A hybrid's own relaxation, which wasn't run, might trap a carrier that this leaves free.", "site": "S site, beside 3 Mo", "point_group": "3m", "keeps_the_site's_symmetry": true, "dopant's_move_ang": 0.27, "bonds_ang": ["Mo 2.632", "Mo 2.632", "Mo 2.632"], "moment_bohr_magnetons": 0.77, "the_replaced_atom's_bonds_ang": ["Mo 2.405", "Mo 2.405", "Mo 2.405"], "atoms_near_the_dopant_ang": ["Br 0.000 0.000 0.000", "Mo 0.000 1.884 1.837", "Mo -1.632 -0.942 1.837", "Mo 1.632 -0.942 1.837", "S -1.597 2.775 0.283", "S 1.597 2.775 0.283", "S -3.202 -0.004 0.283", "S 3.202 -0.004 0.283", "S -1.605 -2.771 0.283", "S 1.605 -2.771 0.283", "S 0.000 0.000 3.331", "S 0.000 1.837 -2.843", "S -1.591 -0.919 -2.843", "S 1.591 -0.919 -2.843", "Mo 3.164 1.827 1.845", "Mo 0.000 -3.654 1.845", "Mo -3.164 1.827 1.845"], "other_forms": [{"energy_over_it_eV": -0.03, "site": "S site, beside 3 Mo", "point_group": "m", "keeps_the_site's_symmetry": false, "dopant's_move_ang": 0.33, "bonds_ang": ["Mo 2.608", "Mo 2.608", "Mo 2.785"], "moment_bohr_magnetons": 0.98}], "notes": ["Another site or form lies close, and the other methods might prefer it."]}, "lattice_strain": {"method": "r²SCAN+rVV10 in VASP 6.6.1 (our patched build): the doped cell's stress, less the undoped cell's and corrected for the plane waves' cutoff and the forces left on its atoms, over the host's stiffness. This is the strain that would free the cell, to first order, averaged over the dopant's orientations. It includes the free carriers' own effect. The bands below are at the undoped lattice, and the gap's further change is the undoped host's under this strain, in r²SCAN+rVV10.", "known_error": "Against measured lattices, for 17 dopants in Si, Ge, diamond, GaAs, GaSb and two oxides, the median error in the strain over the dopants' density was 0.25 Å³, or 9%, with every sign right, which passed our check. In those oxides, Nb's in SrTiO₃ was 1% too large, and Sn's in In₂O₃ 37% too small. It has no layered host.", "mean_linear_strain_percent": 0.164, "by_axis_percent": {"across c": 0.115, "along c": 0.262}, "linear_strain_over_the_dopants'_density_ang3": 2.13, "gap's_further_change_eV": 0.012}, "bands": {"method": "Each method is a self-consistent run in VASP 6.6.1 (our patched build) on the structure above, with a Gaussian smearing of 0.08 eV and no spin–orbit coupling. Our own script unfolds its orbitals by projecting them on the host's Bloch states. A doped cell's band edge is where most of the weight of the host's edge state has gone, so the dopant's own states may lie in the gap beyond it. Where the dopant splits degenerate states, an edge or valley is the mean of those that fold onto one k-point of the cell. Changes are from the same cell with no dopant, and an edge's own shift is against the mean potential at the cores of the host's atoms beyond the dopant's neighbours. A share on an atom is that of the weight within all the atoms' spheres. Carriers count as free where over half of their orbital (or 35%, if that gives a whole number of them) lies on the host's few states nearest the edge, or nearly all on its nearest dozen, and the edge itself holds some. Two filled orbitals that share one such state evenly count as one. The plane waves reach 330 eV, with the PAW files Br_GW, Mo_sv and S_GW. Levels are from the doped cell's valence edge, and their ranges are over the k-points that were run. The dopant's own are the states with over a quarter of their weight on it, within the energies that were looked at. For these levels, an edge that isn't well defined is taken as the undoped cell's, aligned by the potential at the cores, or, in a cell with no free carriers or partly filled band, as its lowest empty level, if that is higher.", "known_error": "Which of a dopant's carriers are bound, and its own levels, weren't checked against measurements, and one dopant in a cell can't be a mixture of charge states. Mo on 6.25% of In₂O₃'s In sites has no free electrons here in HSE06, though measured Mo-doped films have 2 to 5×10²⁰ cm⁻³. In our tests on F in ZnO and Al in Si, a cutoff of 620 eV with finer grids moved the meta-GGAs' change of gap, Fermi level and mass by at most 1%. For Al in 54 atoms of Si, a finer k-mesh moved HSE06's by 3%, 1% and under 1%. The array's shape matters. For 147 dopants in two shapes of cell, scaled to one concentration, r²SCAN's change of gap differed by a median of 0.012 eV (28% of it), and for one in ten by over 0.04 eV, or more than its own size.", "HSE06, a screened hybrid": {"k_mesh": "2×2×2, shifted off Γ", "spin": "It was started with a moment, and the array's moments are all parallel. An edge's level is the two spins' mean.", "outcome": "The dopant mixes so strongly with the host's conduction band that its electrons are neither clearly free nor clearly bound, so they are given no number, Fermi level or mass.", "moment_bohr_magnetons": {"in_the_dopant's_sphere": 0.04, "in_its_neighbours'": 0.92}, "undoped_gap_eV": 1.489, "gap_change_eV": -0.017, "conduction_edge": {"shift_eV": -0.038, "weight_kept_percent": 73, "on_the_dopant_percent": 1.1, "split_in_the_majority_spin_between": [{"shift_eV": -0.501, "weight_percent": 15}, {"shift_eV": -0.056, "weight_percent": 52}, {"shift_eV": 0.022, "weight_percent": 26}], "minority_spin_over_majority_eV": -0.011}, "valence_edge": {"shift_eV": -0.021, "weight_kept_percent": 99, "on_the_dopant_percent": 0.2, "minority_spin_over_majority_eV": 0.047}, "next_valleys": [{"band": "conduction", "at": "K", "from_the_edge_when_undoped_eV": 0.001, "change_eV": 0.063}], "impurity_bands_in_the_gap": [{"spin": "majority", "mean_eV": 1.23, "range_eV": [1.0, 1.3], "filled_percent": 50, "on_the_dopant_percent": 8, "on_its_neighbours_percent": 61, "can_hold_electrons": 2}], "energies_looked_at_eV": [-1.2, 2.6]}, "r²SCAN, a meta-GGA": {"k_mesh": "5×5×5, through Γ", "spin": "It was started with a moment, and the array's moments are all parallel. An edge's level is the two spins' mean.", "outcome": "The dopant mixes so strongly with the host's conduction band that its electrons are neither clearly free nor clearly bound, so they are given no number, Fermi level or mass.", "moment_bohr_magnetons": {"cell": 0.87, "in_the_dopant's_sphere": 0.04, "in_its_neighbours'": 0.67}, "undoped_gap_eV": 1.03, "gap_change_eV": -0.054, "conduction_edge": {"shift_eV": -0.074, "weight_kept_percent": 87, "on_the_dopant_percent": 1.8, "split_in_the_majority_spin_between": [{"shift_eV": -0.278, "weight_percent": 21}, {"shift_eV": -0.088, "weight_percent": 16}, {"shift_eV": -0.042, "weight_percent": 29}, {"shift_eV": 0.011, "weight_percent": 20}], "minority_spin_over_majority_eV": 0.045}, "valence_edge": {"shift_eV": -0.02, "weight_kept_percent": 99, "on_the_dopant_percent": 0.2, "minority_spin_over_majority_eV": 0.025}, "next_valleys": [{"band": "conduction", "at": "K", "from_the_edge_when_undoped_eV": 0.064, "change_eV": 0.093}]}, "TASK, a meta-GGA made for band gaps": {"k_mesh": "5×5×5, through Γ", "spin": "It was started with a moment, and the array's moments are all parallel. An edge's level is the two spins' mean.", "outcome": "The dopant mixes so strongly with the host's conduction band that its electrons are neither clearly free nor clearly bound, so they are given no number, Fermi level or mass.", "moment_bohr_magnetons": {"cell": 0.97, "in_the_dopant's_sphere": 0.04, "in_its_neighbours'": 0.87}, "undoped_gap_eV": 1.225, "conduction_edge": {"note": "It isn't well defined, since the dopant spreads its weight over levels that lie well apart.", "split_in_the_majority_spin_between": [{"shift_eV": -0.352, "weight_percent": 15}, {"shift_eV": -0.105, "weight_percent": 19}, {"shift_eV": -0.023, "weight_percent": 58}]}, "valence_edge": {"shift_eV": -0.018, "weight_kept_percent": 99, "on_the_dopant_percent": 0.2, "minority_spin_over_majority_eV": 0.032}, "next_valleys": [{"band": "conduction", "at": "K", "from_the_edge_when_undoped_eV": -0.072, "change_eV": null}], "impurity_bands_in_the_gap": [{"spin": "majority", "mean_eV": 1.08, "range_eV": [0.88, 1.17], "filled_percent": 49, "on_the_dopant_percent": 8, "on_its_neighbours_percent": 60, "can_hold_electrons": 2}], "energies_looked_at_eV": [-1.2, 2.1], "notes": ["In this method the undoped conduction band has another state 0.07 eV further into the gap than the edge that is followed, and so a narrower gap than is given."]}, "LAK, a meta-GGA made for gaps and bonding": {"k_mesh": "5×5×5, through Γ", "spin": "It was started with a moment, and the array's moments are all parallel. An edge's level is the two spins' mean.", "outcome": "It gives no free carriers to the host's bands. The Fermi level lies in a partly filled band of the dopant's own making.", "moment_bohr_magnetons": {"cell": 0.99, "in_the_dopant's_sphere": 0.04, "in_its_neighbours'": 0.91}, "undoped_gap_eV": 1.08, "gap_change_eV": -0.048, "conduction_edge": {"shift_eV": -0.069, "weight_kept_percent": 85, "on_the_dopant_percent": 1.5, "split_in_the_majority_spin_between": [{"shift_eV": -0.328, "weight_percent": 18}, {"shift_eV": -0.06, "weight_percent": 45}, {"shift_eV": 0.024, "weight_percent": 31}], "minority_spin_over_majority_eV": 0.062}, "valence_edge": {"shift_eV": -0.021, "weight_kept_percent": 99, "on_the_dopant_percent": 0.2, "minority_spin_over_majority_eV": 0.037}, "next_valleys": [{"band": "conduction", "at": "K", "from_the_edge_when_undoped_eV": 0.039, "change_eV": 0.09}]}}, "run_times": ["PBEsol relaxation of a doped cell in VASP, 6 runs (72 atoms): 457 to 1,578 s each on 8 vCPUs (AMD EPYC).", "r²SCAN+rVV10 relaxation of a doped cell in VASP, 3 runs (72 atoms): 838 to 6,270 s each on 32 vCPUs (AMD EPYC).", "r²SCAN+rVV10 stress of the doped cell in VASP (72 atoms): 3,308 s on 32 vCPUs (Intel Xeon).", "r²SCAN+rVV10 stress of the undoped cell in VASP (72 atoms): 1,546 s on 32 vCPUs (AMD EPYC).", "r²SCAN bands of the doped cell in VASP (72 atoms): 2,425 s on 32 vCPUs (Intel Xeon).", "r²SCAN bands of the undoped cell in VASP (72 atoms): 1,108 s on 32 vCPUs (AMD EPYC).", "r²SCAN bands of the undoped cell with carriers in a uniform background in VASP (72 atoms): 1,261 s on 32 vCPUs (AMD EPYC).", "TASK bands of the doped cell in VASP (72 atoms): 1,745 s on 32 vCPUs (Intel Xeon).", "TASK bands of the undoped cell in VASP (72 atoms): 881 s on 32 vCPUs (AMD EPYC).", "LAK bands of the doped cell in VASP (72 atoms): 2,153 s on 32 vCPUs (AMD EPYC).", "LAK bands of the undoped cell in VASP (72 atoms): 1,018 s on 32 vCPUs (AMD EPYC).", "LAK bands of the undoped cell with carriers in a uniform background in VASP (72 atoms): 838 s on 32 vCPUs (Intel Xeon).", "HSE06 bands of the doped cell in VASP (72 atoms): 14,802 s on 32 vCPUs (AMD EPYC).", "HSE06 bands of the undoped cell in VASP (72 atoms): 7,303 s on 32 vCPUs (AMD EPYC).", "HSE06 bands of the undoped cell with carriers in a uniform background in VASP (72 atoms): 5,652 s on 32 vCPUs (AMD EPYC)."]}